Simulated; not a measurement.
{"formula": "V4C2PS", "space_group": "P-6m2", "property": "orbital make-up of the electronic states", "method": {"name": "r²SCAN, with Löwdin's projections of the states", "program": "our DFT code", "known_error": "In our tests on 61 crystals, our DFT code and VASP agreed within 0.05 eV on a centre and 1 point on a share nine times in ten, but another choice of orbitals often changes a share by 10 to 60% of itself, and typically moves a centre by 0.1 eV, or by 0.3 for an early metal's d and 0.7 for a metal's p."}, "notes": ["Our DFT code projects the states on free atoms' orbitals, made orthogonal by Löwdin's method, and our own script averages over energy, so counts and shares are approximate."], "caution": "The crystal's structure or ground state is in some doubt; see the notes after the results.", "values": {"filled_shells": null, "shares_at_the_fermi_level_percent": null}, "structure": {"cell": {"a": 3.092, "c": 10.736}, "sites": [["V", "2g", 0, 0, 0.3449], ["V", "2h", "1/3", "2/3", 0.1525], ["C", "2i", "2/3", "1/3", 0.2507], ["P", "1a", 0, 0, 0], ["S", "1d", "1/3", "2/3", 0.5]], "relaxed_in": "r²SCAN", "starting_structure": "a calculated one from the Open Quantum Materials Database"}, "ground_state": {"method": "r²SCAN", "program": "our DFT code", "energy_above_hull_meV_per_atom": 65, "magnetic_order": "ferromagnetic", "kind_of_order_is_decided_in_this_method": false}, "notes_on_the_results": {"notes": ["A run for this analysis departs from the ground state's: a moment differs by 0.16 μB. So one of the two isn't converged, or they are in different states. For that reason its figures, which follow, don't count as the crystal's values. Filled states per atom, of the shells that this analysis covers, with their centre, and in brackets their mean energies around the 10% and the 90% mark: V 3d, 3.9 electrons at −3.25 eV (−7.69 to −0.52); C 2p, 3.3 electrons at −4.74 eV (−6.62 to −3.34); P 3p, 3.7 electrons at −4.44 eV (−7.14 to −1.84); S 3p, 4.6 electrons at −5.73 eV (−7.83 to −3.10). Energies are from the Fermi level, and states are counted down to −17 eV. A shell may have gaps between its marks, and a little weight in a distant band can pull either one far out.", "A run for this analysis departs from the ground state's: a moment differs by 0.16 μB. So one of the two isn't converged, or they are in different states. For that reason its figures, which follow, don't count as the crystal's values. States at the Fermi level, per eV and per atom of each element: V 3d 0.931, C 2p 0.071, P 3p 0.120 and S 3p 0.146. So the states there are 87% V 3d, 3% C 2p, 3% P 3p, 3% S 3p and 3% in other orbitals. All the states, of both spins, per eV and atom: 0.533 at the Fermi level. Below it they average 0.489 over 0.3 eV and 0.370 over 1.5 eV, and above it 0.626 and 1.107. Within 1.5 eV of the Fermi level, and averaged over about 0.1 eV, that density is highest (1.70) at +0.90 eV. It is lowest (0.25) at −1.05 eV.", "The remaining notes are on the crystal's structure and ground state.", "DFT often gives a metal weak moments that the real one lacks, so this one's may not be real."]}, "run_times": {"this_property": ["Our DFT code, r²SCAN single point with density of states, 4 runs (8 atoms, 3,456-point k-mesh for the density of states, spin-polarised): from 36 s (676 k-points) to 60 s (2,000 k-points) on 16 vCPUs (AMD EPYC), summing to 3.2 min."]}}